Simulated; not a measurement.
{"formula": "Na3CuSe2", "space_group": "R-3c", "property": "refractive index and optical absorption", "method": {"name": "r²SCAN+rVV10 by independent particles, moved to HSE06's gap, without excitons, local fields, phonons or spin–orbit coupling", "program": "dft", "known_error": "In our tests on 54 crystals with direct gaps over 1.2 eV, it missed the refractive index measured below the gap by 3% on average, while Abbe numbers were about a quarter too high, and absorption near the edge was often only half the measured."}, "notes": ["The onsets share the error of HSE06's gap. In our tests on 80 compounds of Cu or Ag, HSE06 missed the measured gap by 0.35 eV on average, and was usually too narrow.", "The remaining notes are on the crystal's structure and ground state.", "r²SCAN+rVV10 puts Cu's and Ag's filled d levels too high, so such a compound's gap is typically 0.6 to 1.1 eV too narrow, and can close."], "values": {"refractive_index_at_long_wavelengths": 2.03, "electronic_permittivity": 4.11, "refractive_index_at_589_nm": 2.13, "refractive_index_at_589_nm_by_polarisation": {"across c": 2.03, "along c": 2.3}, "birefringence_at_long_wavelengths": 0.232, "birefringence_at_589_nm": 0.266, "abbe_number": 14, "onset_of_direct_absorption_at_1_per_μm_eV": 3.92, "onset_above_band_gap_eV": 1.03, "onset_of_direct_absorption_at_10_per_μm_eV": 4.23, "direct_absorption_at_589_nm_per_μm": 0, "efficiency_of_an_ideal_solar_cell_0.5_μm_thick_by_direct_absorption_percent": 0.2}, "structure": {"cell": {"a": 7.78, "c": 16.779}, "sites": [["Na", "18e", 0.2836, 0, 0.25], ["Cu", "6b", 0, 0, 0], ["Se", "12c", 0, 0, 0.1331]], "relaxed_in": "r²SCAN+rVV10", "starting_structure": "a calculated one from the Alexandria database"}, "ground_state": {"method": "r²SCAN+rVV10", "program": "dft", "energy_above_hull_meV_per_atom": 42, "magnetic_order": "none"}, "notes_on_the_results": {"notes": ["Every transition is moved up by 0.85 eV, which makes the least direct gap 3.58 eV, as in HSE06. The band gap in HSE06 is 2.89 eV, and without phonons nothing is absorbed between the two.", "The transition across r²SCAN+rVV10's least direct gap, at Γ, is forbidden or nearly so: its Kane energy 2|p|²/m is under 0.01 eV. The first transition at that point whose mean Kane energy is 1 eV or more lies 0.44 eV higher.", "Direct absorption that is under 1 per μm, but can still matter in a thick piece, begins at the least direct gap of 3.58 eV.", "Some polarisation reaches 1 per μm at 3.88 eV, and at 4.16 eV all of them do, a spread of 0.28 eV. By axis, it is first reached at 3.88 eV across c and 4.16 eV along c.", "Up to 11 eV, the mean ε₂, smoothed by 0.1 eV, has peaks of 6.8 at 4.7 eV, 7.8 at 5.7 eV and 4.5 at 7.7 eV.", "Sunlight (AM1.5G) offers 2.5 mA/cm² above the band gap of 2.89 eV, of which a film 500 nm thick on a mirror, with no reflection at its front, absorbs 0.1 by direct transitions. With only the radiative loss of a perfect absorber with that gap, a film's efficiency would be 0.2%. With so indirect a gap a real film also absorbs with a phonon's help, as silicon does, and could be far more efficient."]}, "run_times": {"this_property": ["HSE06 single point with band energies (12 atoms, 50 k-points, bands at 2 k-points): 27 s on 16 vCPUs (Intel Xeon).", "r²SCAN+rVV10 single point with independent-particle optics (12 atoms, 4×4×4 k-mesh, 132 bands, k·p interpolation between the k-points): 61 s on 4 vCPUs (Intel Xeon).", "r²SCAN+rVV10 single point with independent-particle optics (12 atoms, 4×4×4 k-mesh, 1 k-point for the optics, 25 empty bands): 23 s on 4 vCPUs (Intel Xeon).", "Together these used 13 vCPU-minutes."]}}